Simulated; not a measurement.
{"formula": "Hf5MnCo6", "space_group": "Immm", "property": "magnetic ground state among collinear orders", "method": {"name": "r²SCAN", "program": "dft", "known_error": "On metals of V to Ni other than oxides and halides in our tests, it told rightly whether a magnet has a net moment or is an antiferromagnet in 82 of 96, made strong magnets' net moments 14% too large on average, and gave moments to 13 of 22 that have no magnetic order. Its competing phases and elements may have used any of our builds. Put on one zero, their energies agreed within 0.13 meV per atom in nine of ten, but about one magnetic run in fifty ended in another state."}, "notes": ["The moments are spins alone, and a site's is that within a sphere whose radius is about 0.4 of its atom's shortest bond.", "A label such as Hf1 counts that element's sites, in the structure's order.", "The values with spin–orbit coupling rest on a further run, with no atom moved and the spins started along c. All the others leave it out.", "The polarisation is averaged over about 0.1 eV.", "Moments that are too large can reverse the polarisation's sign, as they do in iron.", "r²SCAN puts the magnetic metals Cr, Fe and Co too low in energy beside many of their compounds, so one that has been made can seem unstable, most of all where that element is among its competing phases.", "In our tests r²SCAN made most magnetic metals' net moments too large, a few by over half. A weak moment can be several times too large, and even a large one may not be real."], "caution": "Some of these results are doubtful; see the notes after them.", "values": {"magnetic_order": "ferromagnetic", "kind_of_order_is_decided_in_this_method": true, "net_moment_μB_per_formula_unit": 9.1, "magnetisation_T": 0.58, "site_moments_μB": {"Hf1": -0.2, "Hf2": -0.21, "Hf3": -0.2, "Mn": 3.82, "Co1": 1.36, "Co2": 1.34}, "spin_polarisation_at_fermi_level_percent": 65, "with_spin_orbit": {"sizes_of_spin_moments_μB": {"Hf": 0.2, "Mn": 3.82, "Co": 1.34}, "net_spin_moment_μB_per_formula_unit": 9.09}, "without_it_on_the_same_k_points": {"sizes_of_spin_moments_μB": {"Hf": 0.21, "Mn": 3.82, "Co": 1.34}, "net_spin_moment_μB_per_formula_unit": 9.07}, "list_of_orders": [{"order": "parallel spins", "energy_meV_per_magnetic_atom": 0}, {"order": "spins opposed in none of the Co2–Mn pairs at 2.72 Å, none of the Co1–Mn pairs at 2.72 Å, none of the Co1–Co1 pairs at 3.08 Å and 2/3 of the Co2–Co2 pairs at 3.11 Å", "energy_meV_per_magnetic_atom": 38}, {"order": "spins opposed in none of the Co2–Mn pairs at 2.72 Å, none of the Co1–Mn pairs at 2.72 Å, all of the Co1–Co1 pairs at 3.08 Å and 2/3 of the Co2–Co2 pairs at 3.11 Å", "energy_meV_per_magnetic_atom": 49}, {"order": "spins opposed in all of the Co2–Mn pairs at 2.72 Å, none of the Co1–Mn pairs at 2.72 Å, none of the Co1–Co1 pairs at 3.08 Å and 2/3 of the Co2–Co2 pairs at 3.11 Å", "energy_meV_per_magnetic_atom": 194}]}, "structure": {"cell": {"a": 4.42, "b": 6.257, "c": 13.259}, "sites": [["Hf", "2a", 0, 0, 0], ["Hf", "4i", 0, 0, 0.3401], ["Hf", "4j", 0.5, 0, 0.1684], ["Mn", "2d", 0.5, 0, 0.5], ["Co", "4h", 0, 0.2536, 0.5], ["Co", "8l", 0, 0.2487, 0.1673]], "relaxed_in": "r²SCAN", "starting_structure": "a calculated one from the Alexandria database"}, "ground_state": {"method": "r²SCAN", "program": "dft", "energy_above_hull_meV_per_atom": 3}, "notes_on_the_results": {"notes": ["By their coarse meshes of k-points, the list's energies can be several meV off.", "This is the lowest state found from 17 collinear starts. The list's distances and energies, per Mn or Co atom, are from rougher runs with fewer k-points, on the structure relaxed from parallel spins. With the two compared states relaxed and with the full k-points, the best other state lies 34 meV per Mn or Co atom higher. The list leaves out further states, from +125 up."]}}